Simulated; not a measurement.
{"formula": "Fe3Ga", "space_group": "Fm-3m", "property": "plasma frequency and Fermi velocity", "method": {"name": "r²SCAN", "program": "The DFT code and BoltzTraP2 26.3.1", "known_error": "In our tests on 28 metals, its plasma frequencies missed the measured ones by 13% in the median and were mostly too high, most of all in the magnets Fe and FeSn, at 1.7 and 2.6 times the measured."}, "notes": ["BoltzTraP2 interpolated the bands from 145 irreducible k-points. The sums over the Fermi surface are at 300 K, without spin–orbit coupling. The plasma frequency is Drude's, unscreened. All electrons are taken to have one mean free path λ, which isn't calculated. Correlations that make electrons heavier are left out.", "These are the figures of the magnetic order that is given, and can change much with that order.", "The remaining notes are on the crystal's structure and ground state.", "A real form can lie above another if it is made at high pressure or temperature. DFT can also misrank two forms, as r²SCAN puts rutile above anatase, and hcp Co above bcc.", "r²SCAN puts the magnetic metals Cr, Fe and Co too low in energy beside many of their compounds, so one that has been made can seem unstable, most of all where that element is among its competing phases.", "r²SCAN can give a metal moments that are too large, or that the real one lacks, and can choose the wrong order."], "structure": {"cell": {"a": 5.794}, "sites": [["Fe", "4a", 0, 0, 0], ["Fe", "8c", 0.25, 0.25, 0.25], ["Ga", "4b", 0.5, 0.5, 0.5]], "relaxed_in": "r²SCAN", "starting_structure": "a calculated one from the Materials Project"}, "values": {"plasma_frequency_eV": 6.46, "rms_fermi_velocity_1e5_m_per_s": 3.8, "resistivity_times_mean_free_path_1e-16_ohm_m2": 7.46, "spin_polarisation_of_current_percent": 80}, "ground_state": {"method": "r²SCAN", "program": "dft", "energy_above_hull_meV_per_atom": 65, "magnetic_order": "ferromagnetic"}, "notes_on_the_results": {"notes": ["The mean plasma frequency is 6.13 eV for the majority spin and 2.05 eV for the minority spin, which add in squares. In these sums the two spins have 0.16 and 1.18 states per eV and atom, with root-mean-square velocities of 10.3 and 1.29 × 10⁵ m/s. With one relaxation time, the current's spin polarisation is 80%, in favour of the majority spin.", "The remaining notes are on the crystal's structure and ground state.", "The crystal lies 65 meV per atom above another structure of this formula, a measured one (COD 1525358) in space group Pm-3m."]}, "run_times": {"this_property": ["r²SCAN single point with band energies, 3 runs (4 atoms, 16×16×16 k-mesh, spin-polarised): from 17 s (bands at 56 k-points) to 22 s (bands at 320 k-points) on 4 vCPUs (AMD EPYC), summing to 59 s.", "BoltzTraP2, band interpolation and Boltzmann transport, 2 runs (4 atoms, 7 bands): 16 s (56 irreducible k-points) and 16 s (145 irreducible k-points) on 4 vCPUs (AMD EPYC).", "Together these used 6.1 vCPU-minutes."]}}